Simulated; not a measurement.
{"formula": "Sr4GeSb", "space_group": "C2/c", "property": "orbital make-up of the electronic states", "method": {"name": "r²SCAN, with Löwdin's projections of the states", "program": "our DFT code", "known_error": "In our tests on 61 crystals, our DFT code and VASP agreed within 0.05 eV on a centre and 1 point on a share nine times in ten, but another choice of orbitals often changes a share by 10 to 60% of itself, and typically moves a centre by 0.1 eV, or by 0.3 for an early metal's d and 0.7 for a metal's p."}, "notes": ["Our DFT code projects the states on free atoms' orbitals, made orthogonal by Löwdin's method, and our own script averages over energy, so counts and shares are approximate.", "The values leave out spin–orbit coupling."], "caution": "The crystal's structure or ground state is in some doubt; see the notes after the results.", "values": {"filled_shells": null, "shares_at_the_fermi_level_percent": null}, "structure": {"cell": {"a": 10.237, "b": 14.603, "c": 7.328, "beta": 123.26}, "sites": [["Sr", "8f", 0.1182, 0.1763, 0.0967], ["Sr", "8f", 0.2065, 0.4398, 0.2771], ["Ge", "4e", 0, 0.9985, 0.25], ["Sb", "4e", 0, 0.6356, 0.25]], "relaxed_in": "r²SCAN", "starting_structure": "a calculated one from the Alexandria database"}, "ground_state": {"method": "r²SCAN", "program": "our DFT code", "energy_above_hull_meV_per_atom": 88, "magnetic_order": "ferromagnetic", "kind_of_order_is_decided_in_this_method": false}, "notes_on_the_results": {"notes": ["A run for this analysis departs from the ground state's: a moment differs by 0.29 μB. So one of the two isn't converged, or they are in different states. For that reason its figures, which follow, don't count as the crystal's values. Filled states per atom, of the shells that this analysis covers, with their centre, and in brackets their mean energies around the 10% and the 90% mark: Ge 4s, 1.8 electrons at −7.80 eV (−8.29 to −5.97); Ge 4p, 4.1 electrons at −1.51 eV (−2.69 to −0.77); Sb 5s, 1.8 electrons at −9.22 eV (−9.32 to −8.16); Sb 5p, 4.9 electrons at −2.40 eV (−3.12 to −1.37). Energies are from the Fermi level, and states are counted down to −17 eV. A shell may have gaps between its marks, and a little weight in a distant band can pull either one far out.", "A run for this analysis departs from the ground state's: a moment differs by 0.30 μB. So one of the two isn't converged, or they are in different states. For that reason its figures, which follow, don't count as the crystal's values. States at the Fermi level, per eV and per atom of each element: Sr 4d 0.224, Ge 4s 0.003, Ge 4p 0.129, Sb 5s 0.003 and Sb 5p 0.083. So the states there are 61% Sr 4d, 9% Ge 4p, 6% Sb 5p and 24% in other orbitals. The d shell of Sr is wide enough to take in part of its neighbours' states, so its share can be too high. All the states, of both spins, per eV and atom: 0.243 at the Fermi level. Below it they average 0.625 over 0.3 eV and 0.547 over 1.5 eV, and above it 0.322 and 0.806. Averaged over about 0.1 eV, the curve that gives those means has 0.487 at its own Fermi level, so the figures at the Fermi level depend much on how the states are smeared and sampled. Within 1.5 eV of the Fermi level, and averaged over about 0.1 eV, that density is highest (1.37) at +1.25 eV. It is lowest (0.11) at −0.85 eV.", "The remaining notes are on the crystal's structure and ground state.", "The magnetic order is undecided, since no order with opposed spins was tried. DFT often gives a metal weak moments that the real one lacks, so this one's may not be real.", "Spin–orbit coupling takes the ground state's density of states at the Fermi level from 0.24 to 0.19 per eV per atom."]}, "run_times": {"this_property": ["Our DFT code, r²SCAN single point with density of states, 8 runs (12 atoms, 10×10×10 k-mesh for the density of states, spin-polarised): from 6.1 min (6×6×6 k-mesh) to 27 min (9×9×9 k-mesh) on 16 vCPUs, summing to 1.7 h.", "Of these, the runs added for the analysis of the shells (methods run: r²SCAN) used 13 vCPU-hours.", "Of these, the runs added for the analysis of the Fermi level (methods run: r²SCAN) used 14 vCPU-hours.", "A calculation may also rest on runs that weren't added for it."]}}